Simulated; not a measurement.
{"formula": "Mn2Pt9Au", "space_group": "P4/mmm", "property": "magnetocrystalline anisotropy and orbital moments", "method": {"name": "r²SCAN with spin–orbit coupling, in the projected form, by second variation, summed by tetrahedra", "program": "dft", "known_error": "On 20 ferromagnetic metals in our tests, given their measured structures and orders, it had the measured easy direction for 16 and the anisotropy constant within a factor of two for 10, but another order can reverse its sign. r²SCAN has no unique form for spins that can tilt. On 60 random magnets with small cells, in the DFT code but with smearing, older PAW data and coarser k-meshes, the spin–orbit part in its multicollinear form, which we trust less, differed from the projected form's by a median of 21%, and had the other sign for 6. In the projected form, second variation came within 10% of self-consistent runs for 56 of the 58 of those that had both."}, "notes": ["These values belong to the calculated collinear order, which may well not be the real one, and another order would have others.", "With so heavy an element, second variation can be a third off a self-consistent result.", "The anisotropy is for 0 K, and includes the dipolar energy. We haven't tested the orbital moments against measurements.", "An element's sites are numbered as they come in the structure.", "The remaining notes are on the crystal's structure and ground state.", "r²SCAN can give a metal moments that are too large, or that the real one lacks, and can choose the wrong order."], "caution": "Some of these results are doubtful; see the notes after them.", "values": {"anisotropy_constant_MJ_per_m3": -0.12, "anisotropy_energy_meV_per_magnetic_atom": -0.068, "easy_plane_at_right_angles_to": "c", "direction_is_clear_of_the_k_point_error": false, "spin_magnetisation_T": 0.62, "orbital_moments_μB": {"spins along c": {"Mn": 0.026, "Pt1": 0.034, "Pt2": 0.033, "Pt3": 0.02, "Pt4": 0.017, "Au": 0.01}, "spins along a": {"Mn": 0.026, "Pt1": 0.034, "Pt2": 0.03, "Pt3": 0.018, "Pt4": 0.015, "Au": -0.005}}}, "structure": {"cell": {"a": 3.927, "c": 11.853}, "sites": [["Mn", "2g", 0, 0, 0.3344], ["Pt", "1c", 0.5, 0.5, 0], ["Pt", "2e", 0, 0.5, 0.5], ["Pt", "2h", 0.5, 0.5, 0.3372], ["Pt", "4i", 0, 0.5, 0.1741], ["Au", "1a", 0, 0, 0]], "relaxed_in": "r²SCAN", "starting_structure": "a calculated one from the Alexandria database"}, "ground_state": {"method": "r²SCAN", "program": "dft", "energy_above_hull_meV_per_atom": 22, "magnetic_order": "ferromagnetic", "kind_of_order_is_decided_in_this_method": false}, "notes_on_the_results": {"notes": ["Spin–orbit coupling is added to the collinear state by second variation. In r²SCAN the spin moments within atomic spheres are Mn 4.07, Pt1 0.16, Pt2 0.24, Pt3 0.22, Pt4 0.15 μB.", "The spins come out lying in the plane at right angles to c. Along c they cost 0.068 meV per magnetic atom more, so K = −0.120 MJ/m³, to within about 0.131 from the k-points and how they are summed. K is too near its error, so which direction is easier isn't settled.", "In meV per magnetic atom, the energy along a less that along c is made of −0.046 from spin–orbit coupling in second variation with smearing, +0.015 from removing the smearing and −0.038 from the dipolar fields between the atoms (without a sample's shape). Half the change in each element's spin–orbit energy is Mn −0.046, Pt −0.079, Au +0.041. That splits what two elements cause together equally between them, and would add up to the first part if second order were exact. Here the shares add up to −0.083, which is far from it, so they are at best a rough guide to which element causes the anisotropy.", "Orbital moments are means over a site's atoms, projected on orthogonalised (Löwdin) atomic orbitals, in second variation, and positive where parallel to the atom's spin.", "The anisotropy field 2|K|/M would be 0.48 T, but no field, magnetic hardness or energy product is given as a value, since K's sign isn't settled.", "The dipolar part is summed over the spin density of the run without spin–orbit coupling. It leaves out each atom's field on itself, taking an atom to be all the points that lie nearest to it.", "In its projected form, r²SCAN sees the spin density only along the direction that is being tested, so a tilt of the spins away from that direction has no exchange field.", "By the DFT code's own check, second variation's spin–orbit part may be off even in sign, through terms of higher order in the coupling or too coarse a k-mesh.", "The finest k-mesh has 5,400 points. The directions' energies are summed on it by tetrahedra, which have no smearing but converge more slowly with the k-mesh. The density, the spin and orbital moments and the elements' shares have a Gaussian smearing of 0.1 eV. The PAW data and the cutoff, of 627 eV, are the defaults of the DFT code.", "The remaining notes are on the crystal's structure and ground state.", "The magnetic order is undecided, since the lowest states are too close to rank with confidence."]}, "run_times": {"this_property": ["r²SCAN single point (12 atoms, 200 k-points, spin-polarised): 34 s on 4 vCPUs (Intel Xeon).", "NumPy and SciPy, dipolar sum over the spin density: 8 s on 4 vCPUs (Intel Xeon).", "r²SCAN single point with force-theorem magnetic anisotropy, continued from the converged state, 2 runs (12 atoms, 200 k-points, spin-polarised): 6.3 min (1,600-point k-mesh for the non-self-consistent bands) and 14 min (5,400-point k-mesh for the non-self-consistent bands) on 4 vCPUs (Intel Xeon).", "Together these used 83 vCPU-minutes."]}}